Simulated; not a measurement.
{"formula": "GaSb", "space_group": "F-43m", "property": "the bulk modulus, at the volume where the RPA's energy is least", "method": {"name": "the RPA on the bulk modulus, starting from the crystal as relaxed in r²SCAN+rVV10", "program": "VASP 6.6.1; our DFT code", "by_quantity": ["bulk modulus: RPA"], "in_general": "Exact exchange plus correlation in the random-phase approximation (RPA), on r²SCAN's orbitals, at five volumes, without vibrations. The ground state's own method gives the curve's shape. Against measurements listed by Goldzak et al. (2022) and Levämäki et al. (2014), it missed on average by 2% for seven simple insulators, 4% for ten nonmagnetic transition metals and 7% for five soft metals. r²SCAN missed by 3, 8 and 6%. VASP gives the exchange and correlation energies, or our DFT code for a soft metal, and in a check the other repeats them. Our own scripts choose the cells, combine and extrapolate the runs, and fit the curve.", "caveats": ["The error is judged from the energies' scatter and their changes with the settings, and from the error of the volume, on which a modulus depends steeply. It leaves out the RPA's own error."]}, "notes": ["VASP calculated the energy by the RPA, with exact exchange, on r²SCAN's orbitals, at 23.28, 24.47, 25.73, 27.05 and 28.43 Å³ per atom.", "The error is judged from the energies' scatter and their changes with the settings, and from the error of the volume, on which a modulus depends steeply. It leaves out the RPA's own error. The calculations went as far as 125 k-points."], "values": {"bulk_modulus_by_the_RPA_in_GPa": 58}, "structure": {"cell": {"a": 6.104}, "sites": [["Ga", "4a", 0, 0, 0], ["Sb", "4c", 0.25, 0.25, 0.25]], "relaxed_in": "r²SCAN+rVV10", "starting_structure": "a calculated one from the Materials Project"}, "notes_on_the_results": {"notes": ["Bulk modulus by the RPA: 58 ± 7 GPa, at zero pressure and without vibrations. That is at 28.17 Å³ per atom, where its energy is least.", "From the same cells r²SCAN+rVV10 gives 56 GPa, at its own 28.43 Å³ per atom. The two methods' own moduli differ by no more than the error, so this doesn't settle which is the larger.", "At those volumes the RPA's energy lies 218, 113, 45, 9 and 0 meV per atom above the lowest of them, and r²SCAN+rVV10's figures are 237, 128, 54, 13 and 0.", "r²SCAN+rVV10's curve is scaled and tilted to fit the RPA's energies, which scatter about it by 0.4 meV per atom. The symmetry is kept, so nothing here tests whether the crystal is stable."], "on_the_method": {"uncertainty_of_the_calculation": {"bulk modulus": "6.9 GPa"}}}, "run_times": {"this_calculation": ["Our DFT code, r²SCAN+rVV10 relaxation in a fixed cell, 8 runs (2 atoms, 9×9×9 k-mesh, 1 step): 4 to 9 s each on 4 vCPUs (Intel Xeon), summing to 49 s."]}}